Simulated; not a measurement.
{"formula": "W", "space_group": "Im-3m", "property": "relaxed structure and ground state", "method": {"name": "LAK", "program": "VASP 6.6.1", "in_general": "The crystal is relaxed with density functional theory in VASP, a plane-wave PAW code, using LAK, a meta-GGA functional, with spin. DFT starts from a learned potential's guess (PET-MAD or PET-OMat) where that lies near the starting structure, and from the starting structure too where the guess goes far. A few collinear magnetic orders are tried wherever a moment survives, and the relaxation keeps the starting symmetry unless such an order lowers it. All this is at 0 K, for perfectly ordered crystals, without zero-point energy, spin–orbit coupling, a Hubbard U or long-range dispersion forces. VASP gives the energies, forces and stresses, and our own optimiser moves the atoms and the cell, with the stress corrected for the finite cutoff."}, "values": {"volume_Å3_per_atom": 16.38, "density_g_per_cm3": 18.64, "formation_energy_eV_per_atom": 0.0, "band_gap_eV": 0.0, "magnetic_order": "none"}, "structure": {"cell": {"a": 3.2}, "sites": [["W", "2a", 0, 0, 0]], "relaxed_in": "LAK", "starting_structure": "a measured one from the Crystallography Open Database", "before_relaxation": {"space_group": "Im-3m", "cell": {"a": 3.165}, "sites": [["W", "2a", 0, 0, 0]]}}, "measured": ["Measured at 298 K: a = 3.165 Å (Dubrovinsky and Saxena, Physics and Chemistry of Minerals, 1997; COD 9006486). The relaxed volume is 3.4% larger."], "notes_on_the_results": {"notes": ["Relaxed W: space group Im-3m, 1 atom in the primitive cell, 16.38 Å³ per atom, 18.64 g/cm³", "Neighbours: W has 14 W (8 at 2.77 and 6 at 3.20 Å).", "Formation energy: 0.000 eV per atom, from bcc W (space group Im-3m).", "Magnetism: no moments. No lower state came from starting with parallel spins.", "Band gap (LAK): none, so it is a metal. The density of states at the Fermi level, averaged over about 0.1 eV, is 0.31 per eV per atom."]}, "run_times": {"this_calculation": ["VASP, LAK single point, 3 runs (1 atom, light settings): from 11 s (14×14×14 k-mesh) to 1.7 min (7×7×7 k-mesh, spin-polarised) on 4 vCPUs (AMD EPYC), summing to 2.4 min.", "The learned potential PET-OMat, finite-difference Hessian to precondition DFT's relaxation, 2 runs (1 atom): 9 to 10 s each on 4 vCPUs (AMD EPYC).", "VASP, LAK relaxation, 2 runs (1 atom, 3 steps): 54 s (19×19×19 k-mesh) and 64 s (15×15×15 k-mesh) on 4 vCPUs (AMD EPYC).", "VASP, LAK single point with band energies (1 atom, 14×14×14 k-mesh, bands at 232 k-points): 30 s on 4 vCPUs (AMD EPYC).", "Together these used 21 vCPU-minutes."]}}